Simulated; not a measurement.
{"formula": "LiTl3Cl6", "space_group": "P2_1/c", "property": "relaxed structure and formation energy", "method": {"name": "r²SCAN+rVV10", "program": "our DFT code"}, "notes": ["A learned potential took the relaxation's first steps, and DFT finished it. No distortion of lower symmetry was looked for, except any that an order of spins or orbitals brings, so the crystal may be unstable against one.", "The values with spin–orbit coupling rest on a further run, with no atom moved. All the others leave it out. In our tests on six compounds, our DFT code and VASP differed by 0.01 eV per atom on average in the coupling's effect on the formation energy.", "The hull is built from a list of measured and predicted phases of these elements, in the same method. Most of those were relaxed by a learned potential and then loosely by DFT, which in a few left the potential's cell as it was.", "Without spin–orbit coupling, which lowers free atoms of Tl, Pb, Bi and Po, the cohesive energy is too high.", "A label such as Tl1 counts that element's sites, in the structure's order.", "The formation energy is relative to bcc Li, hcp Tl and Cl₂ molecules.", "Our list of phases has no other structure of this formula, so none was compared.", "The gap of a halide in r²SCAN+rVV10 is typically 25 to 35% too narrow, by our tests."], "structure": {"cell": {"a": 7.032, "b": 7.143, "c": 12.373, "beta": 124.38}, "sites": [["Li", "2a", 0, 0, 0], ["Tl", "2d", 0.5, 0, 0.5], ["Tl", "4e", 0.237, 0.0501, 0.7493], ["Cl", "4e", 0.1732, 0.2087, 0.471], ["Cl", "4e", 0.2659, 0.7026, 0.4738], ["Cl", "4e", 0.3057, -0.0009, 0.2485]], "relaxed_in": "r²SCAN+rVV10", "before_relaxation": {"source": "a calculated one from the Alexandria database", "space_group": "P2_1/c", "cell": {"a": 7.21, "b": 7.374, "c": 12.592, "beta": 124.71}, "sites": [["Li", "2a", 0, 0, 0], ["Tl", "2d", 0.5, 0, 0.5], ["Tl", "4e", 0.2365, 0.0573, 0.7494], ["Cl", "4e", 0.1724, 0.2066, 0.4668], ["Cl", "4e", 0.2629, 0.7069, 0.4689], ["Cl", "4e", 0.3146, 0.0057, 0.249]]}}, "values": {"formation_energy_eV_per_atom": -1.311, "energy_above_hull_meV_per_atom": 4, "cohesive_energy_eV_per_atom": 2.97, "band_gap_eV": 1.87, "gap_is_direct": false, "least_direct_gap_eV": 2.01, "density_g_per_cm3": 5.39, "volume_Å3_per_atom": 25.64, "magnetic_order": "none", "formation_energy_with_spin_orbit_eV_per_atom": -1.264, "band_gap_with_spin_orbit_eV": 1.87, "least_direct_gap_with_spin_orbit_eV": 2.02, "dimensions_of_bonding": 3, "is_polar": false, "nearest_neighbours_Å": {"Li–Cl": 2.53, "Tl–Cl": 2.59}, "neighbours": {"Li": "6 Cl (2 at 2.53, 2 at 2.54 and 2 at 2.57 Å) [LiCl₆ octahedron]", "Tl1": "6 Cl (4 at 2.59 and 2 at 2.60 Å) [TlCl₆ octahedron]", "Tl2": "10 Cl at 3.21 to 3.95 Å [2 more Cl at 4.31 to 4.35 Å]", "Cl1": "1 Li at 2.54 Å and 4 Tl (1 at 2.59 and 3 at 3.21 to 3.48 Å)", "Cl2": "1 Li at 2.53 Å and 4 Tl (1 at 2.59 and 3 at 3.22 to 3.50 Å)", "Cl3": "1 Li at 2.57 Å and 5 Tl (1 at 2.60, 2 at 3.22 to 3.26 and 2 at 3.85 to 3.95 Å)"}, "lowest_mixture_of_other_formulas": [{"formula": "Tl2Cl3", "space_group": "Pnma", "share_of_atoms": 0.667, "formation_energy_eV_per_atom": -1.147, "structure_is_from": "the Materials Project"}, {"formula": "LiCl", "space_group": "Fm-3m", "share_of_atoms": 0.2, "formation_energy_eV_per_atom": -2.126, "structure_is_from": "the Materials Project"}, {"formula": "TlCl3", "space_group": "C2/m", "share_of_atoms": 0.133, "formation_energy_eV_per_atom": -0.939, "structure_is_from": "the Materials Project"}], "energy_above_that_mixture_meV_per_atom": 4}, "notes_on_the_results": {"notes": ["Through its 6 Cl, Li shares faces with 4 Tl, edges with 4 Tl, and corners with 6 Tl. Through its 6 Cl, Tl1 shares faces with 4 Tl, edges with 4 Tl, and corners with 6 Li. Through its 10 Cl, Tl2 shares faces with 2 Li and 4 Tl, edges with 2 Li and 6 Tl, and corners with 8 Tl.", "The relaxed crystal is itself among the listed phases, one from Alexandria.", "No moments survive from a start with parallel spins.", "The band gap is indirect, from a point near k = (0.15, 0.39, −0.14) to Γ. The least direct gap lies at Γ. Here k is in the reciprocal axes of the conventional cell."], "on_the_method": {"known_error": "On compounds with a large volume per atom in our tests, it missed measured formation enthalpies by 0.06 eV per atom and volumes by 1.7% on average. Its competing phases and elements may have used any of our builds. Put on one zero, their energies agreed within 0.13 meV per atom in nine of ten, but about one magnetic run in fifty ended in another state."}}, "run_times": {"relaxation_and_ground_state": ["The learned potential PET-MAD, first guess at the structure, which DFT may not use (20 atoms): 10 s on 4 vCPUs (Intel Xeon).", "Our DFT code, r²SCAN+rVV10 single point (20 atoms, 24 k-points, spin-polarised): 8 s on 16 vCPUs (Intel Xeon).", "Our DFT code, r²SCAN+rVV10 single point (20 atoms, 18 k-points): 16 s on 4 vCPUs (Intel Xeon).", "Our DFT code, r²SCAN+rVV10 relaxation, 2 runs (20 atoms): 20 s (24 k-points, 7 steps) and 25 s (72 k-points, 2 steps) on 16 vCPUs (Intel Xeon).", "Our DFT code, r²SCAN+rVV10 single point with band energies, 3 runs (20 atoms, 24 k-points): from 9 s (bands at 19 k-points) to 10 s (bands at 24 k-points) on 16 vCPUs (Intel Xeon), summing to 29 s.", "Our DFT code, r²SCAN+rVV10+SOC single point with band energies (20 atoms, 18 k-points, bands at 15 k-points): 23 s on 16 vCPUs (Intel Xeon).", "Together these used 30 vCPU-minutes."]}}